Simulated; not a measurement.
{"subject": "A step of wet etching: the Ge–Ge bond of Ge(GeH₃)(OH)₂–GeH₃, attacked in water by Cl₂, as an oxidant, with 3 further water molecules", "context": "The cluster is a free molecule that stands for one site of germanium, with no lattice to hold it. The etchant is met in HCl with an oxidant. Clusters and etchants are crossed systematically, so this needn't be a workable etch, and one step's rate isn't a film's etch rate.", "cluster_smiles": "[OH][Ge:1]([OH])([GeH3])[GeH3:2]", "etchant_smiles": "[Cl:3][Cl:4]", "numbered_atoms": "1 is the centre, 2 leaves it, and 3 or an atom like it attacks, and parts from 4. Protons on N, O, S and halogens are free to move, so the names are of the starting forms.", "total_charge": 0, "method": {"search": "A learned potential (OrbMol-v2), with a correction for the solvent that we fitted to DFT, searched at random for the complexes, intermediates and saddles, with protons passing directly or by way of the other molecules. It kept only paths on which the named etchant breaks the named bond, though a water may bind the centre too, and which leave the cluster's other bonds whole. So an attack by another of the molecules, on another bond or on a capping group may be faster. Most of that search ran on a quicker network that we taught to copy the potential, which then refined the lowest. All structures are closed shells, so no path by way of radicals, or of the solid's own electrons and holes, was searched.", "structures_and_vibrations": "B3LYP-D4 in PySCF, in a C-PCM continuum of water with SMD's radii (but at least 2 Å for metals), then converged the lowest candidates, followed each saddle downhill to both its ends by relaxations in short steps, and gave the vibrations, by differences of its forces. Its basis is def2-SVP on H to F, and def2-TZVP on heavier atoms without the main groups' f functions, with diffuse functions on N, chalcogens and halogens. Every structure, vibration and energy here is from DFT or beyond. ", "energies": "Final energies are single points by PySCF, in the def2-TZVPD basis with density fitting, in SMD's continuum of water at 25 °C, with SMD18's radii for Br and I and at least 2 Å for each metal. Elements past Kr have def2's scalar-relativistic core potentials, and there is no other relativity, no spin–orbit coupling and no counterpoise correction. The second continuum is C-PCM, with 1.2 times the van der Waals radii (1.32 Å for H, and at least 2.4 Å for metals) and no surface tensions. The values in a vacuum are on the same structures. There most ions with two or more negative charges don't bind their last electrons, which only the basis holds in. CCSD(T) is a composite estimate of its basis limit in a vacuum, with ωB97M-V's solvation energy added: Hartree–Fock in quadruple zeta, MP2's correlation extrapolated from triple and quadruple zeta (both by PySCF), and Psi4's DLPNO-CCSD(T) less its local MP2 in triple zeta, with its normal cut-offs, but for a tight one on pairs and looser ones on triples. The bases are jun-cc-pV(n+d)Z for H, B to F and Al to Cl, cc-pwCVnZ for the d block, and aug-cc-pwCVnZ less its highest diffuse shell for the heavier p block, with core potentials from Cu on. The d block's outer cores and the heavier p block's d shells are correlated, and other cores are frozen. On 14 small reactions of ours, the local approximation was 0.014 eV (0.6% of their mean size) from canonical CCSD(T) on average, and at most 0.04 eV (3%), and bound every complex a little too weakly.", "charges_and_bond_orders": "Charges, Wiberg's bond orders (both in intrinsic atomic orbitals) and frontier levels are ωB97M-V's in SMD. Atoms are numbered by their lines in that point's own structure, and angles are in degrees.", "free_energies": "A free energy adds to each method's energy the zero-point and thermal terms of a rigid rotor and harmonic oscillator, with Grimme's free-rotor entropy for soft modes, at 1 mol/L. Each state is the lowest arrangement that was found for it, with no symmetry number or entropy of conformers, so values are for one bond. Changes of conformer and of hydrogen bonds, the moves of protons away from an intermediate's centre or within the reactants' and products' complexes, and a metal's uptake of water are all taken to be fast.", "barriers_and_rates": "The barrier is the largest rise in free energy along the path, from the separate reactants, their complex, or any intermediate that is reached before that rise's top. B3LYP-D4, with estimated thermal terms, judges which minima off the path are so reached. But where such a minimum seemed deep enough to raise the barrier, and its way in lay within about 30 kJ/mol of that top, ωB97M-V at 25 °C settles it for all methods. Every method's barrier is along the path that is lowest by ωB97M-V, which needn't be its own lowest. Rates are Eyring's, with no tunnelling or recrossing. The continuum is that of pure water at 25 °C at every temperature, which is a rough stand-in for a hot or concentrated bath, and its own entropy is counted in the energy. Bringing molecules together costs a gas's entropy here, so a barrier from the separate reactants probably grows too fast with temperature, by roughly 15 kJ/mol in 100 K, and these rates give no reliable activation energy."}, "known_errors": "These calculations missed their check against measurements, in every method. On 31 measured rates of molecules in water, ωB97M-V's barriers are 13 kJ/mol (17%) off on average, which is over a hundredfold in rate. It orders 49 of 53 clearly different pairs of molecules' rates rightly, but its differences are about as far off as the measured ones are large. Against 19 etch rates of Si, Ge and their compounds, each taken as one site's barrier, it's 27 kJ/mol (30%) off, and orders only 16 of 21 clear pairs rightly, so it doesn't predict selectivities. Its 22 activation energies are 30 kJ/mol (51%) too low on average. No molecule tested an oxidation, fluoride's attack on Si, or any bond of Si or Ge but Si–O, and nothing tested HfO₂, ZrO₂, a low-k film or any III–V compound but AlN. For bonds of Ge, ωB97M-V rightly makes SiGe slower than Si in TMAH, but with a barrier 40 kJ/mol (46%) too high. That of Ge in H₂O₂ is 57 (83%) too high, which wrongly makes it slower than Si there, though it really etches far faster. The products' complex is the lowest oxidised form that was found, which may lie further steps beyond the last saddle. In our own tests, three new searches in place of the one, with an earlier and less thorough way of following them up, moved 102 barriers by 4 kJ/mol (6%) on average, 13 of them by over 10, and by at most 26. Converging and vibrating the structures again in a triple-zeta basis on every atom moved 21 smaller cases' barriers by 1.2 kJ/mol (1.4%) on average, and by at most 4. The forces leave out the grid's response. Adding it, on a finer grid, moved 34 structures' free energies by 0.3 kJ/mol on average (0.4% of a typical barrier), and by at most 3.", "separate_reactants": {"about": "The zero of every level is the cluster alone at 1 mol/L, and the etchant together with its waters at 1 mol/L, each in the continuum.", "cluster": {"centre": "Ge2", "centre's_charge": 0.92, "centre's_neighbours": [{"atoms": "Ge2–Ge5", "group": "GeH₃, which leaves", "length_ang": 2.448, "bond_order": 0.93, "charge": 0.25}, {"atoms": "Ge2–O1", "group": "OH", "length_ang": 1.833, "bond_order": 0.74, "charge": -0.89, "hydrogen_bonds_accepted": 0, "angle_from_the_leaving_atom": 109}, {"atoms": "Ge2–O3", "group": "OH", "length_ang": 1.833, "bond_order": 0.74, "charge": -0.89, "hydrogen_bonds_accepted": 0, "angle_from_the_leaving_atom": 109}, {"atoms": "Ge2–Ge4", "group": "GeH₃", "length_ang": 2.439, "bond_order": 0.95, "charge": 0.28, "angle_from_the_leaving_atom": 123}], "highest_filled_eV": -9.224, "lowest_empty_eV": 0.907}, "etchant_with_its_waters": {"molecules": "Cl₂ + 3 H₂O", "highest_filled_eV": -10.722, "imaginary_modes_counted_as_real_per_cm": ["30i"]}}, "mechanism": "oxidation in one step", "lowest_path_found": [{"point": "the reactants' complex", "molecules": "Ge₃H₈O₂ + Cl₂ + 3 H₂O", "free_energy_at_25_C_kJ_per_mol": {"ωB97M-V": 17.5, "PBE0-D3(BJ)": 13.4, "r²SCAN-D4": 13.1, "LC-ωPBE-D3(BJ)": 16.8, "ωB97M-V in C-PCM": 18.8}, "energy_without_thermal_terms_by_ωB97M-V_kJ_per_mol": -41.7, "centre": "Ge2", "centre's_charge": 0.89, "centre's_neighbours": [{"atoms": "Ge2–Ge5", "group": "GeH₃, which leaves", "length_ang": 2.444, "bond_order": 0.94, "charge": 0.28}, {"atoms": "Ge2–O1", "group": "OH", "length_ang": 1.843, "bond_order": 0.71, "charge": -0.82, "hydrogen_bonds_accepted": 1, "angle_from_the_leaving_atom": 108}, {"atoms": "Ge2–O3", "group": "OH", "length_ang": 1.84, "bond_order": 0.73, "charge": -0.84, "hydrogen_bonds_accepted": 1, "angle_from_the_leaving_atom": 104}, {"atoms": "Ge2–Ge4", "group": "GeH₃", "length_ang": 2.442, "bond_order": 0.95, "charge": 0.28, "angle_from_the_leaving_atom": 125}]}, {"point": "saddle 1", "what": "Between the two ends of its descents, Ge2–Cl7 forms, Ge5–Cl7 forms, Ge2–Ge5 breaks and Cl6–Cl7 breaks.", "unstable_mode_per_cm": "192i", "that_mode_mostly_changes": ["Cl6–Cl7", "Ge5–Cl7", "Ge2–Cl7"], "free_energy_at_25_C_kJ_per_mol": {"ωB97M-V": 86.0, "PBE0-D3(BJ)": 59.2, "r²SCAN-D4": 46.1, "LC-ωPBE-D3(BJ)": 100.7, "ωB97M-V in C-PCM": 94.7}, "energy_without_thermal_terms_by_ωB97M-V_kJ_per_mol": 18.8, "centre": "Ge2", "centre's_charge": 0.95, "centre's_neighbours": [{"atoms": "Ge2–Ge5", "group": "GeH₃(Cl), which leaves", "length_ang": 2.658, "bond_order": 0.67, "charge": 0.27}, {"atoms": "Ge2–O1", "group": "OH", "length_ang": 1.805, "bond_order": 0.76, "charge": -0.85, "hydrogen_bonds_accepted": 1, "angle_from_the_leaving_atom": 106}, {"atoms": "Ge2–O3", "group": "OH", "length_ang": 1.819, "bond_order": 0.74, "charge": -0.87, "hydrogen_bonds_accepted": 0, "angle_from_the_leaving_atom": 95}, {"atoms": "Ge2–Ge4", "group": "GeH₃", "length_ang": 2.446, "bond_order": 0.93, "charge": 0.31, "angle_from_the_leaving_atom": 128}, {"atoms": "Ge2–Cl7", "group": "Cl(Cl)(Ge)", "length_ang": 2.842, "bond_order": 0.18, "charge": 0.02, "hydrogen_bonds_accepted": 0, "angle_from_the_leaving_atom": 61}], "other_changing_bonds": [{"atoms": "Ge5–Cl7", "length_ang": 2.791, "bond_order": 0.21}, {"atoms": "Cl6–Cl7", "length_ang": 2.229, "bond_order": 0.69}], "other_imaginary_modes_counted_as_real_per_cm": ["24i"]}, {"point": "the products' complex", "molecules": "Ge₂H₅O₂Cl + GeH₃Cl + 3 H₂O", "free_energy_at_25_C_kJ_per_mol": {"ωB97M-V": -300.3, "PBE0-D3(BJ)": -291.0, "r²SCAN-D4": -286.6, "LC-ωPBE-D3(BJ)": -307.8, "ωB97M-V in C-PCM": -281.9}, "energy_without_thermal_terms_by_ωB97M-V_kJ_per_mol": -371.4, "centre": "Ge2", "centre's_charge": 1.18, "centre's_neighbours": [{"atoms": "Ge2–Ge5", "group": "GeH₃(Cl), which leaves", "length_ang": 4.354, "bond_order": 0, "charge": 0.64}, {"atoms": "Ge2–O1", "group": "OH", "length_ang": 1.813, "bond_order": 0.72, "charge": -0.83, "hydrogen_bonds_accepted": 1}, {"atoms": "Ge2–O3", "group": "OH", "length_ang": 1.783, "bond_order": 0.81, "charge": -0.89, "hydrogen_bonds_accepted": 0}, {"atoms": "Ge2–Ge4", "group": "GeH₃", "length_ang": 2.45, "bond_order": 0.9, "charge": 0.3}, {"atoms": "Ge2–Cl6", "group": "Cl", "length_ang": 2.216, "bond_order": 0.82, "charge": -0.39, "hydrogen_bonds_accepted": 0}]}], "barrier": {"at_25_C_kJ_per_mol": {"ωB97M-V": 86.0, "PBE0-D3(BJ)": 59.2, "r²SCAN-D4": 46.1, "LC-ωPBE-D3(BJ)": 100.7, "ωB97M-V in C-PCM": 94.7}, "range_over_the_methods_kJ_per_mol": 54.6, "that_range_as_percent_of_ωB97M-V's_barrier": 63, "by_ωB97M-V_it_runs": "from the separate reactants to saddle 1", "its_parts_by_ωB97M-V_kJ_per_mol": {"energy_in_a_vacuum": -1.3, "the_continuum": 20.1, "zero_point_energy": 8.6, "thermal_enthalpy": -1.8, "minus_T_times_entropy": 60.4}, "the_same_rise_by_the_structures'_B3LYP-D4_kJ_per_mol": 62.3}, "rates": [{"celsius": 25, "barrier_by_ωB97M-V_kJ_per_mol": 86.0, "log10_of_the_rate_per_second_with_1_mol_per_L_of_etchant": {"ωB97M-V": -2.3, "PBE0-D3(BJ)": 2.4, "r²SCAN-D4": 4.7, "LC-ωPBE-D3(BJ)": -4.8, "ωB97M-V in C-PCM": -3.8}, "log10_of_the_dilute_rate_constant_from_the_separate_reactants_by_ωB97M-V_L_per_mol_s": -2.3}, {"celsius": 80, "barrier_by_ωB97M-V_kJ_per_mol": 97.5, "log10_of_the_rate_per_second_with_1_mol_per_L_of_etchant": {"ωB97M-V": -1.5, "PBE0-D3(BJ)": 2.4, "r²SCAN-D4": 4.4, "LC-ωPBE-D3(BJ)": -3.7, "ωB97M-V in C-PCM": -2.8}}], "net_reaction": {"about": "That bond's reaction with the neutral reagent, between separate molecules in the continuum with no explicit water, each at 1 mol/L but for water, which is pure. The path's own products may differ from these, as by taking up water. Against eight measured equilibria, ωB97M-V's net reactions are 28 kJ/mol (109%) too favourable for the four in which HF replaces a borate's OH, and 6 (47%) off on average for the rest.", "smiles": "ClCl + [OH][Ge]([OH])([GeH3])[GeH3] >> [Cl][GeH3] + [OH][Ge]([OH])([Cl])[GeH3]", "free_energy_at_25_C_kJ_per_mol": {"ωB97M-V": -321.3, "PBE0-D3(BJ)": -313.7, "r²SCAN-D4": -322.3, "LC-ωPBE-D3(BJ)": -320.5, "CCSD(T)": -315.8, "ωB97M-V in C-PCM": -313.2}, "energy_without_thermal_terms_by_ωB97M-V_kJ_per_mol": -322.0}, "starts_in_the_search": 7278, "series": ["Ge–GeH₃, with OH or GeH₃ on the centre, in which what changes is the number of GeH₃ groups on the centre", "Ge(GeH₃)–GeH₃, with H or OH on the centre, in which what changes is the number of OH groups on the centre", "Ge(GeH₃)–GeH₃, with OH or F on the centre, in which what changes is the number of F groups on the centre", "M(OH)₂ with two M′H₃ groups, one of which leaves, in which what changes is the elements M and M′", "Ge(GeH₃)(OH)₂–GeH₃ with each etchant"], "structures_ang": {"the separate cluster": ["O -1.349 -1.132 1.211", "Ge -0.415 0.057 0.174", "O -1.645 1.314 -0.341", "Ge 1.050 1.229 1.732", "Ge 0.430 -1.097 -1.813", "H -1.805 -1.797 0.670", "H -2.152 1.022 -1.116", "H 0.211 1.858 2.860", "H 2.054 0.228 2.332", "H 1.812 2.332 0.977", "H 1.154 -0.086 -2.721", "H 1.410 -2.206 -1.389", "H -0.755 -1.722 -2.577"], "the reactants' complex": ["O -0.397 0.495 0.844", "Ge 0.393 0.285 -0.808", "O -0.679 -0.941 -1.664", "Ge 0.196 2.476 -1.870", "Ge 2.496 -0.918 -0.484", "Cl -2.813 0.711 0.823", "Cl -4.892 0.910 0.829", "O -1.116 -3.102 -0.040", "O -0.146 -1.831 2.174", "O -0.057 2.949 2.039", "H -0.280 -0.321 1.408", "H -1.494 -0.548 -2.017", "H 1.194 3.439 -1.208", "H -1.241 2.994 -1.691", "H 0.523 2.327 -3.366", "H 3.390 -0.729 -1.722", "H 2.192 -2.412 -0.279", "H 3.201 -0.348 0.759", "H -0.983 -2.366 -0.688", "H -0.577 -3.834 -0.376", "H 0.791 -2.051 2.289", "H -0.451 -2.389 1.413", "H 0.890 3.145 2.005", "H -0.140 2.057 1.628"], "saddle 1": ["O -0.114 -1.503 0.171", "Ge -1.051 -0.315 1.154", "O -2.459 -1.244 1.835", "Ge 0.174 0.515 3.101", "Ge -2.520 1.084 -0.564", "Cl 1.973 3.140 -0.279", "Cl 0.111 1.921 -0.162", "O 2.361 -0.178 -2.449", "O -0.192 -1.168 -2.504", "O 2.597 -0.971 0.176", "H -0.232 -1.392 -0.814", "H -2.999 -1.676 1.152", "H -0.001 -0.499 4.242", "H -0.424 1.879 3.470", "H 1.645 0.650 2.685", "H -3.439 -0.156 -0.627", "H -2.105 1.458 -1.990", "H -3.176 2.239 0.201", "H 2.999 -0.675 -2.983", "H 2.554 -0.430 -1.512", "H 0.717 -0.783 -2.586", "H -0.792 -0.458 -2.781", "H 1.639 -1.195 0.261", "H 2.733 -0.244 0.803"], "the products' complex": ["O 1.226 -1.432 -1.064", "Ge 0.230 -0.450 -2.218", "O -1.418 -1.076 -1.952", "Ge 0.595 1.972 -2.169", "Ge 1.437 1.046 1.689", "Cl 0.718 -1.334 -4.190", "Cl 0.706 0.715 3.772", "O -1.905 -0.925 2.170", "O 0.009 -2.565 1.130", "O -2.589 0.482 -0.065", "H 2.059 -0.992 -0.824", "H -2.047 1.286 -0.092", "H 1.890 2.203 -1.379", "H 0.715 2.440 -3.624", "H -0.619 2.586 -1.461", "H 0.176 0.968 0.831", "H 2.078 2.436 1.729", "H 2.435 -0.085 1.436", "H -1.200 -1.526 1.816", "H -1.442 -0.372 2.821", "H 0.461 -2.145 0.359", "H 0.716 -2.742 1.769", "H -2.340 0.033 0.784", "H -1.891 -0.523 -1.270"]}, "run_times": ["search by a learned potential (OrbMol-v2) plus a model of solvation (24 atoms): 673 s on 32 vCPUs (AMD EPYC).", "convergence of saddles, with the descents to their ends, by B3LYP-D4 in C-PCM water, in PySCF (24 atoms): 1,133 s on 16 vCPUs (Intel Xeon).", "relaxation of the lowest candidates by B3LYP-D4 in C-PCM water, in PySCF, 3 runs (24 atoms): 254 to 856 s each on 16 vCPUs (AMD EPYC, Intel Xeon).", "vibrations by B3LYP-D4 in C-PCM water, in PySCF, 4 runs (24 atoms): 444 to 818 s each on 32 vCPUs (AMD EPYC).", "def2-TZVPD single points in PySCF, in four functionals in SMD water, and in ωB97M-V also in C-PCM and a vacuum, 4 runs (24 atoms): 580 to 817 s each on 8 vCPUs (AMD EPYC, Intel Xeon).", "search by a learned potential (OrbMol-v2) plus a model of solvation, 3 runs (11 to 13 atoms): 85 to 191 s each on 16 vCPUs (AMD EPYC, Intel Xeon).", "relaxation of the lowest candidates by B3LYP-D4 in C-PCM water, in PySCF, 5 runs (2 to 13 atoms): 12 to 264 s each on 4 vCPUs (AMD EPYC).", "vibrations by B3LYP-D4 in C-PCM water, in PySCF (13 atoms): 180 s on 16 vCPUs (Intel Xeon).", "vibrations by B3LYP-D4 in C-PCM water, in PySCF, 4 runs (2 to 11 atoms): 7 to 247 s each on 4 vCPUs (AMD EPYC).", "search by a learned potential (OrbMol-v2) plus a model of solvation, 3 runs (2 to 10 atoms): 12 to 35 s each on 4 vCPUs (AMD EPYC).", "def2-TZVPD single points in PySCF, in four functionals in SMD water, and in ωB97M-V also in C-PCM and a vacuum, 5 runs (2 to 13 atoms): 28 to 214 s each on 4 vCPUs (AMD EPYC)."]}